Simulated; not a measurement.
{"formula": "InGa3Sb4", "space_group": "P-43m", "property": "dielectric response", "method": {"name": "r²SCAN perturbation theory for the field, and r²SCAN+rVV10 finite displacements for the vibrations, at 0 K", "program": "dft", "known_error": "In our tests against measurements, in r²SCAN, electronic permittivities were typically 5% off (81 crystals)."}, "notes": ["The remaining notes are on the crystal's structure and ground state.", "With spin–orbit coupling a gap in r²SCAN+rVV10 is usually too narrow, so it needn't be nearer the real one than the gap without."], "caution": "Some of these results are doubtful; see the notes after them.", "structure": {"cell": {"a": 6.211}, "sites": [["In", "1a", 0, 0, 0], ["Ga", "3c", 0, 0.5, 0.5], ["Sb", "4e", 0.2583, 0.2583, 0.2583]], "relaxed_in": "r²SCAN+rVV10", "starting_structure": "an ordered model of a disordered alloy, made by putting other elements into a structure from the Materials Project or the Crystallography Open Database and relaxing it with the learned potential PET-OMat"}, "values": {"static_permittivity": null, "electronic_permittivity": null, "ionic_permittivity": null, "refractive_index": null, "principal_refractive_indices": null, "birefringence": null, "reflectance_below_the_gap": null, "electronic_polarisability_Å3_per_formula_unit": null, "static_permittivity_tensor": null, "electronic_permittivity_tensor": null, "born_charges_e": null, "infrared_active_frequencies_cm-1": null, "permittivity_that_each_adds": null, "other_optical_frequencies_cm-1": null, "highest_polar_longitudinal_frequency_cm-1": null}, "ground_state": {"method": "r²SCAN+rVV10", "program": "dft", "energy_above_hull_meV_per_atom": 14, "magnetic_order": "none"}, "notes_on_the_results": {"notes": ["The numbers that follow are only as calculated, and are too unsure to count as results. In r²SCAN+rVV10 the least direct gap is only 0.19 eV, which is too small for us to rely on the response to a field.", "Electronic permittivity ε∞, with the ions held: 16.39. Well below the gap and above the vibrations, the mean gives a refractive index of 4.049. The least direct gap is only 0.19 eV in r²SCAN, whose gaps are usually too narrow, so the electronic permittivity and the figures that follow from it may be too large. In our tests r²SCAN's ε∞ was 7% above measurement in GaAs, but 29% in Cu₂O, whose band edge has d states.", "Born charges in e, as means over directions: In +1.95, Ga +1.86, Sb −1.88 (principal values −2.00, −2.00 and −1.63).", "Static permittivity, with the ions free and the cell held: 17.8. Of the 1.43 that the ions add to the mean permittivity, 1.22 comes from the vibration at 216 cm⁻¹ (kinetic energy 63% Ga and 35% Sb) and 0.14 from that at 184 cm⁻¹ (53% In, 30% Sb and 16% Ga). The polar vibrations' mean frequency, weighted by what each adds and taken over inverse squares, is 145 cm⁻¹.", "Optical vibrations at Γ, without the longitudinal shift, in cm⁻¹: 47* (×3), 55 (×3), 153 (×2), 164, 184* (×3), 197 (×3), 205* (×3), 216* (×3). Those marked * are infrared-active. The lowest optical vibration's kinetic energy is 51% Sb, 30% In and 19% Ga, and the highest one's 63% Ga and 35% Sb. With the field that a long polar wave brings, the highest frequency in any direction is 224 cm⁻¹.", "Spin–orbit coupling closes the gap in r²SCAN+rVV10, so these values, which leave it out, may be far off.", "The remaining notes are on the crystal's structure and ground state.", "In r²SCAN+rVV10, a gap as narrow as this crystal's is often half the real one, or less."]}, "run_times": {"this_property": ["r²SCAN+rVV10 finite-difference Γ-point phonons with their ground state (8 atoms, 256 k-points): 40 s on 16 vCPUs (AMD EPYC).", "r²SCAN DFPT permittivity and Born charges with their ground state (8 atoms, 256 k-points, 14×14×14 k-mesh for the density and further k-points of its own for the field's response): 31 s on 16 vCPUs (AMD EPYC).", "Together these used 19 vCPU-minutes."]}}